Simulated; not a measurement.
{"formula": "FeCu5", "space_group": "Amm2", "property": "electric field gradients and quadrupole couplings", "method": {"name": "r²SCAN", "program": "dft", "known_error": "In our tests on 74 crystals, none a known magnet or with a U, 83 quadrupole couplings lay typically 10% from the measured ones, but small ones can be far off, and in four salts with nearly degenerate d orbitals Fe's Mössbauer splittings were mostly 1.6 to 3 times too large."}, "notes": ["The gradients are for atoms at rest. Vzz is the tensor's principal value of largest size. A coupling is the size of eQVzz/h, for the isotope's tabulated quadrupole moment Q (Stone, IAEA, INDC(NDS)-0833, 2021). A site's number counts its element's sites in the structure's order.", "The gradients are those of the magnetic state, whose order, uneven filling of the orbitals or slight distortion can give a site a gradient or an asymmetry that the structure's symmetry forbids. Where it makes a site's atoms differ, the largest is given. An NQR line leaves out the hyperfine field of that order, which would split it.", "The remaining notes are on the crystal's structure and ground state.", "r²SCAN puts the magnetic metals Cr, Fe and Co too low in energy beside many of their compounds, so one that has been made can seem unstable, most of all where that element is among its competing phases.", "r²SCAN can give a metal moments that are too large, or that the real one lacks, and can choose the wrong order."], "caution": "Some of these results are doubtful; see the notes after them.", "structure": {"cell": {"a": 4.189, "b": 2.495, "c": 13.321}, "sites": [["Fe", "2a", 0, 0, 0], ["Cu", "2a", 0, 0, 0.3322], ["Cu", "2a", 0, 0, 0.6674], ["Cu", "2b", 0.5, 0, 0.1082], ["Cu", "2b", 0.5, 0, 0.44], ["Cu", "2b", 0.5, 0, 0.7746]], "relaxed_in": "r²SCAN", "starting_structure": "a calculated one from the Alexandria database"}, "values": {"sites": {"Fe": {"Vzz_1e21_V_per_m2": -5.21, "asymmetry": 0.17}, "Cu1": {"Vzz_1e21_V_per_m2": -0.83, "asymmetry": 0.32, "Vzz_axis": "along a", "isotope": "63Cu", "quadrupole_coupling_size_MHz": 4.4, "highest_NQR_line_MHz": 2.24}, "Cu2": {"Vzz_1e21_V_per_m2": 0.68, "asymmetry": 0.1, "Vzz_axis": "along c", "isotope": "63Cu", "quadrupole_coupling_size_MHz": 3.63, "highest_NQR_line_MHz": 1.82}, "Cu3": {"Vzz_1e21_V_per_m2": -0.82, "asymmetry": 0.74, "Vzz_axis": "along b (towards a neighbouring Cu)", "isotope": "63Cu", "quadrupole_coupling_size_MHz": 4.35, "highest_NQR_line_MHz": 2.36}, "Cu4": {"Vzz_1e21_V_per_m2": 0.38, "asymmetry": 0.68, "Vzz_axis": "along b (towards a neighbouring Cu)", "isotope": "63Cu", "quadrupole_coupling_size_MHz": 2.03, "highest_NQR_line_MHz": 1.09}, "Cu5": {"Vzz_1e21_V_per_m2": -0.32, "asymmetry": 0.81, "Vzz_axis": "along b (towards a neighbouring Cu)", "isotope": "63Cu", "quadrupole_coupling_size_MHz": 1.68, "highest_NQR_line_MHz": 0.927}}}, "ground_state": {"method": "r²SCAN", "program": "dft", "energy_above_hull_meV_per_atom": 98, "magnetic_order": "antiferromagnetic"}, "notes_on_the_results": {"notes": ["At Cu1, a coarser mesh of k-points changes the gradient by 6%.", "At Cu2, a coarser mesh of k-points changes the gradient by 10%.", "At Cu4, a coarser mesh of k-points changes the gradient by 17%.", "At Cu5, a coarser mesh of k-points changes the gradient by 15%.", "By Löwdin's projections, Cu1's d orbitals hold 9.78 electrons, and dxy + dx²−y² − (dxz + dyz)/2 − dz² is −0.02, with z along the axis of Vzz; Cu2's d orbitals hold 9.78 electrons, and dxy + dx²−y² − (dxz + dyz)/2 − dz² is +0.02, with z along the axis of Vzz; Cu3's d orbitals hold 9.78 electrons, and dxy + dx²−y² − (dxz + dyz)/2 − dz² is −0.02, with z along the axis of Vzz. These counts move charge from anions to cations, so they compare only between sites with like neighbours, and to about 0.03 electron. A positive imbalance makes Vzz more positive, but uneven p orbitals, which aren't counted, often outweigh it.", "At Fe, a coarser mesh of k-points may change the gradient by up to a quarter, or by 0.04 × 10²¹ V/m² where it is small.", "Where the asymmetry is near 1, Vzz's sign and axis say little."]}, "run_times": {"this_property": ["r²SCAN single point with electric field gradients, 2 runs (12 atoms, spin-polarised): 88 s (1,352 k-points) and 90 s (648 k-points) on 16 vCPUs.", "r²SCAN single point (12 atoms, 640 k-points, spin-polarised): 75 s on 16 vCPUs (Intel Xeon).", "Together these used 67 vCPU-minutes."]}}